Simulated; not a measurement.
{"material": "amorphous Si₁₇Te₅₆Se₂₇", "family": "infrared chalcogenide glasses", "design": {"base": "Te", "second": "Se", "second_percent": 27, "third": "Si", "third_percent": 17, "fourth": null, "fourth_percent": 0}, "nominal_atomic_percent": {"Se": 27.0, "Si": 17.0, "Te": 56.0}, "method": "A learned potential (a NEP) cooled 6 melts of about 100 atoms (starting temperature 1200 K) at 0.7 K/ps, under 0.3 GPa, and another, PET-MAD, annealed them. r²SCAN+rVV10 then relaxed each glass's atoms and volume at 0 K. The melts were cooled under a load, which was chosen to bring six trial glasses near their measured densities. So fast a quench leaves more disorder than a real glass has, and the composition may really crystallise or unmix. The cells were relaxed in r²SCAN+rVV10 at one k-point, without spin, first by VASP and then more tightly by our DFT code, which moved a cell's atoms by up to 0.70 Å. The density, the neighbours, the spectrum and HSE06's levels are our DFT code's, of the cells as it left them. The moduli, the formation energy and any dielectric constant are VASP's, of the cells as VASP had left them. A cell counts as relaxed if no force is over 0.15 eV/Å. A learned potential proposes how the ions follow a strain or a field, and directions in which it slides are pinned. That can leave one cell's modulus a fifth too high. The moduli are Voigt's averages, an upper bound. Neighbours are counted within 0.4 Å of the sum of their covalent radii but not across four-membered rings, and their means are over the atoms. The mean bond length averages each kind of bond's median. The formation energy is from the elements' crystals and molecules, whose runs had their own cutoff and k-meshes, with no correction. The electrons' responses are plain r²SCAN's. The spectrum is our DFT code's, of independent electrons on a 2×2×2 mesh, with the empty bands raised by HSE06's shift. Tauc's line is fitted where α is 100,000 to 400,000 per cm. The index is at 1550 nm, from that spectrum alone. The index leaves out the defects' absorption, below the Tauc gap or under 0.25 eV in r²SCAN. From that cut up to the foot of the range of Tauc's fit, or to 0.2 eV above the cut if that is higher, ε₂ is capped by a curve of Tauc's form, (1 − cut/E)², which is scaled to meet the spectrum there, so that ε₂ falls to zero with no step. That shape is a choice. The index's standard error holds the cut and the cap still. A nearly gapless cell's index can be a fifth from the others'. The gap between a cell's HSE06 levels is left out where its gap at Γ in r²SCAN+rVV10 is under 0.25 eV, as such a cell may have a lower state with spin. In plain r²SCAN the mean gap of the cells whose HSE06 gaps are given is 0.57 eV at Γ, but 0.47 eV on the spectrum's mesh, so a gap at Γ can overstate a cell's band gap.", "check_against_measurements": {"summary": "Against measurements on chalcogenide films and glasses, this method's mean error, and its root-mean-square error in a change, were: density 3% low and 4% (32 cases, and 1 with no value); Young's modulus 14% low and 20% (32 cases); index 7% high and 11% (18 cases); dielectric constant κ 4% high and 24% (8 cases, and 2 with no value); Tauc gap 22% low and 29% (27 cases). Over amorphous materials of all sorts, they were 1% high and 2% for 50 bond lengths, and 1% high and 13% for 53 coordination numbers. Between like materials the Tauc gap did no better than predicting no change. There were too few cases to judge dielectric constant κ. No formation energy or thermal conductivity was compared. The check didn't have the cap on the spectrum, or our DFT code's relaxation, spectra and levels, so the errors with those are untested.", "properties": {"density": {"bar": "met", "least_change_taken_as_resolved": "10%"}, "Young's modulus": {"bar": "missed, with an error in a change of 20%, against a bar of 13% and 44% for predicting no change", "least_change_taken_as_resolved": "22%"}, "refractive index": {"bar": "missed, with an error in a change of 11%, against a bar of 3.5% and 22% for predicting no change", "least_change_taken_as_resolved": "13%"}, "mean bond length": {"bar": "missed, with an error in a change of 2.7% among films, against a bar of 2% and 22% for predicting no change", "least_change_taken_as_resolved": "4%"}, "mean coordination number": {"bar": "missed, with an error in a change of 13% (15% among films), against a bar of 10% and 69% for predicting no change", "least_change_taken_as_resolved": "17%"}}, "failed": {"Tauc gap, between like materials": "an error in a change of 29%, against a bar of 9% and 24% for predicting no change"}}, "density_g_per_cm3": {"mean": 4.679, "standard_error": 0.027, "cells": 6}, "youngs_modulus_gpa": null, "refractive_index": {"mean": 3.323, "standard_error": 0.059, "cells": 6}, "tauc_gap_ev": {"mean": 0.864, "standard_error": 0.035, "cells": 6}, "mean_coordination": {"mean": 2.427, "standard_error": 0.01, "cells": 6}, "mean_bond_length_angstrom": {"mean": 2.544, "standard_error": 0.002, "cells": 6}, "formation_energy_ev_per_atom": {"mean": -0.083, "standard_error": 0.003, "cells": 6}, "reuss_lower_bound_on_youngs_modulus_gpa": null, "neighbours": {"Se": {"Si": {"number": 1.741, "median_distance_angstrom": 2.293}, "Te": {"number": 0.247, "median_distance_angstrom": 2.612}}, "Si": {"Se": {"number": 2.765, "median_distance_angstrom": 2.293}, "Si": {"number": 0.059, "median_distance_angstrom": 2.373}, "Te": {"number": 1.176, "median_distance_angstrom": 2.528}}, "Te": {"Se": {"number": 0.119, "median_distance_angstrom": 2.612}, "Si": {"number": 0.357, "median_distance_angstrom": 2.528}, "Te": {"number": 1.679, "median_distance_angstrom": 2.795}}}, "spectrum": {"note": "Near and below the gap it includes the defect states that so fast a quench leaves. There one cell's transition can dominate, and so coarse a mesh can exaggerate it. Points that those lowest transitions dominate are left out.", "photon_energy_ev": [0.9, 1.4, 1.9, 2.4, 2.9, 3.4, 3.9], "epsilon_2": [1.415, 3.839, 7.384, 9.746, 10.196, 9.394, 7.69]}, "each_cells_hse06_gap_between_levels_at_gamma_ev": [1.202, null, 1.082, null, 0.529, 0.52], "hse06_shift_of_the_spectrum_ev": 0.347, "each_cells_refractive_index": [3.124, 3.43, 3.141, 3.391, 3.422, 3.413], "notes_on_the_results": {"why_null": "Values of youngs_modulus_gpa and reuss_lower_bound_on_youngs_modulus_gpa that aren't known to be sound are left out.", "remarks": ["Cell 1 gave no response to a field. As VASP had left it, its electrons didn't converge along every axis, and its response is left out.", "Cell 2 gave no response to a field. As VASP had left it, its gap in r²SCAN is under 0.25 eV, which is too narrow for a finite field.", "Cell 3 gave no response to a field. The electrons didn't reach self-consistency.", "Cell 4 gave no response to a field. As VASP had left it, its gap in r²SCAN is under 0.25 eV, which is too narrow for a finite field.", "HSE06's highest filled and lowest empty levels at Γ may be a defect's.", "HSE06's shift is how much further apart it puts the six levels on each side of the gap, on average, than r²SCAN does.", "Tauc's line is fitted to the cells' mean r²SCAN spectrum of independent electrons, raised by HSE06's shift, where α is 100,000 to 400,000 cm⁻¹.", "The cells that have a spectrum have a mean density of 4.679 g/cm³.", "The index depends on the place and the shape of its cut. With a linear ramp from 0.2 eV below the cut to 0.2 eV above it, in place of the cap, it would be 3.405."]}, "run_times": ["melt and quench on a learned NEP in LAMMPS, and an anneal on PET-MAD-S 1.6, 6 runs (100 atoms): 950 to 992 s each on 4 vCPUs (AMD EPYC, Intel Xeon).", "r²SCAN+rVV10 relaxation in our DFT code, 6 runs (100 atoms): 93 to 642 s each on 8 vCPUs (AMD EPYC, Intel Xeon).", "r²SCAN optical spectrum and HSE06 levels in our DFT code, 6 runs (100 atoms): 122 to 187 s each on 16 vCPUs (AMD EPYC, Intel Xeon)."]}